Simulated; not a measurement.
{"formula": "CuAu2InO6", "space_group": "C2/c", "property": "Seebeck coefficient against doping and temperature", "of": {"carriers": "holes"}, "method": {"name": "Boltzmann equation at a constant relaxation time, on r²SCAN's bands with spin–orbit coupling and without rVV10", "program": "The DFT code and BoltzTraP2 26.3.1", "known_error": "In our tests on 18 doped crystals with gaps under 1 eV in r²SCAN, it missed 76 measured coefficients by 24 μV/K in the median, and nine in ten by under 100."}, "notes": ["BoltzTraP2 interpolated the bands from 238 k-points that symmetry leaves distinct, and misses further points near the edges by about 1 meV.", "Each mass is that of one parabolic band with as many holes and the same conductivity or Seebeck coefficient. Those are of the holes alone, and count the undoped crystal's own among them.", "The values without an axis are for grains of all orientations side by side. In so low a symmetry the axes are the conductivity's principal ones, which are found anew at each doping and temperature.", "While one sign of carrier conducts, the coefficient depends on how the relaxation time changes with energy, and not on its length. The second set of values has scattering in proportion to the density of states, which in doped crystals missed measurements by more, nearly always falling short, and sometimes had the wrong sign.", "Doping only moves the Fermi level in the static crystal's bands, which is crude at 10²¹ per cm³. Phonon drag and polarons are left out, and whether the crystal can be so doped or so heated isn't calculated.", "The remaining notes are on the crystal's structure and ground state.", "r²SCAN binds monovalent Cu in oxides too weakly against divalent Cu and the metal, by about 0.1 eV for each Cu atom in our test against measurement. So it makes Cu₂O unstable against CuO and Cu, though the real one is stable.", "r²SCAN+rVV10 puts Cu's and Ag's filled d levels too high, so such a compound's gap is typically 0.8 to 1.5 eV too narrow, and can close."], "caution": "Some of these results are doubtful; see the notes after them.", "values": {"net_doping_per_cm3": [1e+18, 1e+19, 1e+20, 1e+21], "seebeck_coefficient_microvolt_per_K": {"300 K": [751, 552, 354, 158], "600 K": [23, 568, 406, 207], "900 K": [-144, -31, 374, 236]}, "seebeck_coefficient_with_scattering_by_density_of_states_microvolt_per_K": {"300 K": [741, 542, 344, 151], "600 K": [-213, 527, 396, 197], "900 K": [-261, -176, 320, 224]}, "seebeck_coefficient_by_axis_microvolt_per_K": {"best conducting": {"300 K": [765, 566, 368, 170], "600 K": [13, 569, 408, 206], "900 K": [-169, -58, 359, 223]}, "second": {"300 K": [734, 536, 337, 141], "600 K": [-228, 583, 401, 205], "900 K": [-266, -177, 400, 247]}, "third": {"300 K": [748, 550, 352, 156], "600 K": [608, 548, 410, 214], "900 K": [344, 403, 370, 250]}}, "conductivity_over_relaxation_time_1e18_per_ohm_m_s": {"300 K": [0.0054, 0.054, 0.54, 5.4], "600 K": [0.016, 0.052, 0.5, 4.9], "900 K": [0.24, 0.22, 0.49, 4.4]}, "conductivity_over_relaxation_time_by_axis_1e18_per_ohm_m_s": {"best conducting": {"300 K": [0.0071, 0.071, 0.72, 7.5], "600 K": [0.022, 0.074, 0.71, 7.1], "900 K": [0.35, 0.33, 0.69, 6.1]}, "second": {"300 K": [0.0054, 0.054, 0.53, 5.0], "600 K": [0.017, 0.046, 0.45, 4.3], "900 K": [0.28, 0.25, 0.43, 3.9]}, "third": {"300 K": [0.0037, 0.037, 0.37, 3.6], "600 K": [0.0077, 0.036, 0.34, 3.3], "900 K": [0.087, 0.1, 0.36, 3.2]}}, "undoped_seebeck_coefficient_microvolt_per_K": {"600 K": -283, "900 K": -156}, "undoped_seebeck_coefficient_with_scattering_by_density_of_states_microvolt_per_K": {"600 K": -444, "900 K": -269}, "undoped_seebeck_coefficient_by_axis_microvolt_per_K": {"best conducting": {"600 K": -294, "900 K": -180}, "second": {"600 K": -462, "900 K": -275}, "third": {"600 K": 474, "900 K": 335}}, "undoped_conductivity_over_relaxation_time_1e18_per_ohm_m_s": {"600 K": 0.017, "900 K": 0.24}, "undoped_conductivity_over_relaxation_time_by_axis_1e18_per_ohm_m_s": {"best conducting": {"600 K": 0.025, "900 K": 0.35}, "second": {"600 K": 0.022, "900 K": 0.28}, "third": {"600 K": 0.0055, "900 K": 0.085}}, "undoped_carriers_of_each_sign_per_cm3": {"600 K": 1e+18, "900 K": 1.7e+19}, "fermi_level_below_the_valence_band_top_eV": {"300 K": [-0.17, -0.11, -0.05, 0.02], "600 K": [-0.36, -0.26, -0.14, -0.01], "900 K": [-0.39, -0.37, -0.25, -0.06]}, "conductivity_mass_in_electron_masses": {"300 K": [5.2, 5.2, 5.2, 5.3], "600 K": [5.6, 5.6, 5.6, 5.7], "900 K": [6.2, 6.2, 6.2, 6.4]}, "seebeck_mass_in_electron_masses": {"300 K": [7.3, 7.3, 7.3, 6.6], "600 K": [5.5, 5.5, 5.5, 5.1], "900 K": [4.6, 4.6, 4.6, 4.4]}, "highest_power_factor_over_relaxation_time_1e10_W_per_m_K2_s": {"300 K": 13, "600 K": 21, "900 K": 25}, "doping_at_that_power_factor_per_cm3": {"300 K": 9e+20, "600 K": 1e+21, "900 K": 1e+21}, "seebeck_coefficient_at_that_power_factor_microvolt_per_K": {"300 K": 171, "600 K": 207, "900 K": 236}, "gap_of_these_bands_eV": 0.72}, "structure": {"cell": {"a": 11.459, "b": 6.509, "c": 7.006, "beta": 103.86}, "sites": [["Cu", "4e", 0, 0.1214, 0.25], ["Au", "8f", 0.247, 0.3656, 0.2444], ["In", "4e", 0, 0.6305, 0.25], ["O", "8f", 0.069, 0.3309, 0.1358], ["O", "8f", 0.079, 0.0884, 0.6492], ["O", "8f", 0.195, 0.3876, 0.8587]], "relaxed_in": "r²SCAN+rVV10", "starting_structure": "a calculated one from the Alexandria database"}, "ground_state": {"method": "r²SCAN+rVV10", "program": "dft", "energy_above_hull_meV_per_atom": 44, "magnetic_order": "none"}, "notes_on_the_results": {"notes": ["The undoped crystal's own electrons and holes change the coefficient by 10 μV/K or more up to 10¹⁹ per cm³ at 600 K and up to 10²⁰ at 900 K, and the second set's often at heavier doping and lower temperature too. Those values, of which some even have their sign reversed, hang on the gap, and on giving electrons and holes the same relaxation time. r²SCAN usually makes a gap too narrow. HSE06 gives these bands a gap of 1.81 eV.", "The holes are so heavy that they may hop rather than move in bands, which the calculation assumes.", "The bands have a gap of 0.72 eV, against a gap of 0.74 eV without spin–orbit coupling.", "Within 0.3 eV of their top, the valence bands have maxima at a point near k = (0.11, 0.14, 0.18) (one valley), at the zone-boundary point k = (0, 0, 0.5) (one valley, 0.04 eV lower) and at a point near k = (0.03, 0, 0.27) (2 valleys, 0.17 eV lower). Here k is in the reciprocal axes of the conventional cell. Valleys with a barrier of under 15 meV between them count as one.", "The undoped values hang on the gap, and the coefficient above all on the assumption that electrons and holes have the same relaxation time. At 300 K the gap is too wide for the sums to give them.", "The highest power factor is sought among the dopings of 10¹⁷ to 10²¹ per cm³ that give the coefficient the carriers' own sign, and leave the Fermi level within 0.5 eV of the gap. At 600 and 900 K it is still rising at one of those limits."]}, "run_times": {"this_property": ["r²SCAN single point (20 atoms, 48 k-points): 14 s on 4 vCPUs (AMD EPYC).", "r²SCAN single point (20 atoms, 180 k-points): 15 s on 16 vCPUs (AMD EPYC).", "r²SCAN single point with band energies, 3 runs (20 atoms, 96 k-points): from 10 s (bands at 15 k-points) to 18 s (bands at 150 k-points) on 16 vCPUs (AMD EPYC), summing to 43 s.", "r²SCAN+SOC single point with band energies, 3 runs (20 atoms, 72 k-points): from 41 s (bands at 112 k-points) to 1.9 min (bands at 111 k-points) on 16 vCPUs, summing to 3.7 min.", "BoltzTraP2, band interpolation and Boltzmann transport (20 atoms, 11 bands, 238 irreducible k-points): 4 s on 4 vCPUs (AMD EPYC).", "BoltzTraP2, band interpolation and search for valleys (20 atoms, 11 bands, 238 irreducible k-points): 2 s on 4 vCPUs (AMD EPYC).", "Together these used 76 vCPU-minutes."]}}